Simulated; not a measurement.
{"formula": "NaBaMoN3", "space_group": "C2/c", "property": "spin–orbit splittings at the band edges", "method": {"name": "r²SCAN with spin–orbit coupling", "program": "dft", "known_error": "In our tests on 11 semiconductors with no atom heavier than tellurium, r²SCAN's split-off energies were typically 5% under the measured ones (in Carrier and Wei, arXiv:cond-mat/0403409), while its gaps are usually too narrow, and its spin splittings have had only one test against measurement (Sakano et al., arXiv:1205.3005)."}, "notes": ["The bands, and so the gap, were made self-consistent with spin–orbit coupling, with no atom moved.", "The crystal has an inversion, which with time reversal keeps every level twofold, so no band's spins are split.", "Coordinates of k are in the reciprocal axes of the conventional cell.", "The remaining notes are on the crystal's structure and ground state.", "The gap in r²SCAN is typically 20 to 30% too narrow, by our tests."], "values": {"r²SCAN_gap_without_the_coupling_eV": 1.47, "r²SCAN_gap_with_the_coupling_eV": 1.47, "valence_top_at": "Γ", "conduction_bottom_at": "near k = (0, 0.83, 0)", "valence_spin_splitting_meV": 0, "valence_spin_splitting_coefficient_α_eV_Å": 0, "conduction_spin_splitting_meV": 0, "conduction_spin_splitting_coefficient_α_eV_Å": 0}, "structure": {"cell": {"a": 5.961, "b": 11.19, "c": 5.602, "beta": 100.17}, "sites": [["Na", "4e", 0, 0.0705, 0.25], ["Ba", "4e", 0, 0.764, 0.25], ["Mo", "4e", 0, 0.451, 0.25], ["N", "4e", 0, 0.2881, 0.25], ["N", "8f", 0.2109, 0.4627, 0.9854]], "relaxed_in": "r²SCAN", "starting_structure": "a calculated one from the Alexandria database"}, "ground_state": {"method": "r²SCAN", "program": "dft", "energy_above_hull_meV_per_atom": 1, "magnetic_order": "none"}, "notes_on_the_results": {"notes": ["Without the coupling, neither edge is a threefold level that lies clear of the other bands, so no split-off energy is given."]}, "run_times": {"this_property": ["r²SCAN+SOC single point with band energies (12 atoms, 45 k-points, with a search for the band edges over many further k-points): 30 s on 16 vCPUs (Intel Xeon)."]}}